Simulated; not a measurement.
{"formula": "ZrNiCuGa", "space_group": "F-43m", "property": "plasma frequency and Fermi velocity", "method": {"name": "r²SCAN", "program": "The DFT code and BoltzTraP2 26.3.1", "known_error": "In our tests on 28 metals, its plasma frequencies missed the measured ones by 13% in the median and were mostly too high, most of all in the magnets Fe and FeSn, at 1.7 and 2.6 times the measured."}, "notes": ["BoltzTraP2 interpolated the bands from 120 irreducible k-points. The sums over the Fermi surface are at 300 K, without spin–orbit coupling. The plasma frequency is Drude's, unscreened. All electrons are taken to have one mean free path λ, which isn't calculated. Correlations that make electrons heavier are left out."], "structure": {"cell": {"a": 6.116}, "sites": [["Zr", "4a", 0, 0, 0], ["Ni", "4c", 0.25, 0.25, 0.25], ["Cu", "4d", 0.75, 0.75, 0.75], ["Ga", "4b", 0.5, 0.5, 0.5]], "relaxed_in": "r²SCAN", "starting_structure": "a calculated one from the Open Quantum Materials Database"}, "values": {"plasma_frequency_eV": 3.46, "rms_fermi_velocity_1e5_m_per_s": 4.27, "resistivity_times_mean_free_path_1e-16_ohm_m2": 18.0}, "ground_state": {"method": "r²SCAN", "program": "dft", "energy_above_hull_meV_per_atom": 64, "magnetic_order": "none"}, "notes_on_the_results": {"notes": ["On their own k-mesh, these sums have 0.36 states per eV and atom at the Fermi level."]}, "run_times": {"this_property": ["r²SCAN single point with band energies, 3 runs (4 atoms, 9×9×9 k-mesh): from 9 s (bands at 56 k-points) to 20 s (bands at 320 k-points) on 4 vCPUs (AMD EPYC), summing to 40 s.", "BoltzTraP2, band interpolation and Boltzmann transport, 2 runs (4 atoms, 3 bands): 4 s (56 irreducible k-points) and 4 s (120 irreducible k-points) on 4 vCPUs (AMD EPYC).", "Together these used 3.2 vCPU-minutes."]}}